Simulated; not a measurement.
{"formula": "Ag8Au2Zn3", "space_group": "P-1", "property": "plasma frequency and Fermi velocity", "method": {"name": "r²SCAN", "program": "The DFT code and BoltzTraP2 26.3.1", "known_error": "In our tests on 28 metals, its plasma frequencies missed the measured ones by 13% in the median and were mostly too high, most of all in the magnets Fe and FeSn, at 1.7 and 2.6 times the measured."}, "notes": ["BoltzTraP2 interpolated the bands from 10926 irreducible k-points. The sums over the Fermi surface are at 300 K, without spin–orbit coupling. The plasma frequency is Drude's, unscreened. All electrons are taken to have one mean free path λ, which isn't calculated. Correlations that make electrons heavier are left out."], "structure": {"cell": {"a": 4.853, "b": 7.415, "c": 7.504, "alpha": 61.32, "beta": 78.46, "gamma": 73.48}, "sites": [["Ag", "2i", 0.0027, 0.5784, 0.1364], ["Ag", "2i", 0.0016, 0.859, 0.7157], ["Ag", "2i", 0.4933, 0.127, 0.7899], ["Ag", "2i", 0.4982, 0.5851, 0.6448], ["Au", "2i", 0.0082, 0.7184, 0.4243], ["Zn", "1a", 0, 0, 0], ["Zn", "2i", 0.4937, 0.2933, 0.0663]], "relaxed_in": "r²SCAN", "starting_structure": "a calculated one from the Alexandria database"}, "values": {"plasma_frequency_eV": 6.83, "rms_fermi_velocity_1e5_m_per_s": 10.8, "resistivity_times_mean_free_path_1e-16_ohm_m2": 11.7, "lowest_plasma_frequency_eV": 6.29, "highest_plasma_frequency_eV": 7.52, "resistivity_times_mean_free_path_along_best_axis_1e-16_ohm_m2": 9.9, "resistivity_times_mean_free_path_along_worst_axis_1e-16_ohm_m2": 13.5}, "ground_state": {"method": "r²SCAN", "program": "dft", "energy_above_hull_meV_per_atom": 95, "magnetic_order": "none"}, "notes_on_the_results": {"notes": ["The plasma frequency is 7.52 eV at 19° from [110], 6.63 at 15° from [10−1] and 6.29 at 20° from [1−10], with a root mean square of 6.83. On their own k-mesh, these sums have 0.27 states per eV and atom at the Fermi level.", "The resistivity times λ is 9.90 × 10⁻¹⁶ Ω m² at 18° from [110], 12.4 at 17° from the normal to the ab plane and 13.5 at 16° from [1−10], with a harmonic mean of 11.7."]}, "run_times": {"this_property": ["r²SCAN single point with band energies, 30 runs (13 atoms, 200 k-points): from 25 s to 72 s (both of those: bands at 683 k-points) on 16 vCPUs, summing to 26 min.", "BoltzTraP2, band interpolation and Boltzmann transport, 3 runs (13 atoms, 8 bands): from 14 s (184 irreducible k-points) to 23 s (1,370 irreducible k-points) on 4 vCPUs (Intel Xeon), summing to 51 s.", "BoltzTraP2, band interpolation and Boltzmann transport, 2 runs (13 atoms, 8 bands): 41 s (3,890 irreducible k-points) and 4.8 min (10,926 irreducible k-points) on 32 vCPUs.", "Together these used 9.8 vCPU-hours."]}}